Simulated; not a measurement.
{"formula": "CsGdBeTe3", "space_group": "Cmcm", "property": "refractive index and optical absorption", "method": {"name": "r²SCAN+rVV10 by independent particles, moved to HSE06's gap, without excitons, local fields, phonons or spin–orbit coupling", "program": "dft", "known_error": "We have no test on magnets, and in our tests on 54 other crystals with direct gaps over 1.2 eV, it missed the refractive index measured below the gap by 3% on average."}, "notes": ["In a magnet one shift for all transitions is crude, and those within an ion's own shell, which colour many such crystals, are missing. If p, d or f levels of Te form a band edge, spin–orbit coupling mixes them, which can brighten a weak or forbidden transition, though not one that parity forbids, and can shrink the spread between polarisations. r²SCAN+rVV10 misplaces the f levels of Gd, so the transitions from or to them are unreliable.", "The onsets share the error of HSE06's gap. In our tests on 150 semiconductors to which it gave 1 to 4 eV, HSE06 missed the measured gap by 0.3 eV on average, and was up to about 1 eV too narrow in ionic ones.", "The remaining notes are on the crystal's structure and ground state.", "The gap in r²SCAN+rVV10 is typically 20 to 30% too narrow, by our tests.", "With spin–orbit coupling a gap in r²SCAN+rVV10 is usually too narrow, so it needn't be nearer the real one than the gap without.", "r²SCAN+rVV10 can choose the wrong magnetic order, or give one to a crystal that really has none."], "caution": "Some of these results are doubtful; see the notes after them.", "structure": {"cell": {"a": 4.31, "b": 16.76, "c": 11.647}, "sites": [["Cs", "4c", 0, 0.2619, 0.25], ["Gd", "4a", 0, 0, 0], ["Be", "4c", 0, 0.5412, 0.25], ["Te", "4c", 0, 0.9488, 0.25], ["Te", "8f", 0, 0.3787, 0.5723]], "relaxed_in": "r²SCAN+rVV10", "starting_structure": "a calculated one, made by putting other elements into a structure from the Materials Project or the Crystallography Open Database and relaxing it with the learned potential PET-OMat"}, "values": {"refractive_index_at_long_wavelengths": 2.49, "electronic_permittivity": 6.21, "refractive_index_at_589_nm": 2.86, "refractive_index_at_589_nm_by_polarisation": {"along a": 3.14, "along b": 2.58, "along c": 2.83}, "birefringence_at_long_wavelengths": 0.169, "birefringence_at_589_nm": 0.569, "abbe_number": null, "onset_of_direct_absorption_at_1_per_μm_eV": 2.11, "onset_above_band_gap_eV": 0.14, "onset_of_direct_absorption_at_10_per_μm_eV": 2.65, "direct_absorption_at_589_nm_per_μm": 0.85, "efficiency_of_an_ideal_solar_cell_0.5_μm_thick_by_direct_absorption_percent": 18.2}, "ground_state": {"method": "r²SCAN+rVV10", "program": "dft", "energy_above_hull_meV_per_atom": 29, "magnetic_order": "antiferromagnetic"}, "notes_on_the_results": {"notes": ["Every transition is moved up by 0.31 eV, which makes the least direct gap 2.09 eV, as in HSE06. The band gap in HSE06 is 1.97 eV, and without phonons nothing is absorbed between the two.", "The transition across r²SCAN+rVV10's least direct gap is weak: its Kane energy 2|p|²/m is 0.68 eV, as a mean over polarisations (2.0 along a, 0.00 along b and 0.00 along c). The first transition at that point whose mean Kane energy is 1 eV or more lies 0.67 eV higher.", "Some polarisation reaches 1 per μm at 2.09 eV, and at 2.60 eV all of them do, a spread of 0.51 eV. By axis, it is first reached at 2.09 eV along a, 2.60 eV along b and 2.40 eV along c.", "Up to 9 eV, the mean ε₂, smoothed by 0.1 eV, has peaks of 2.4 at 2.8 eV, 7.1 at 3.9 eV and 9.7 at 6.1 eV.", "Light of 589 nm lies above the direct gap, so the index there is the real part of a complex one, which we haven't tested and which can change fast with the wavelength. The mean index rises by 0.3075 from 656 to 486 nm, for an Abbe number of 6.1, which doesn't count, since the crystal absorbs at or near those wavelengths.", "Sunlight (AM1.5G) offers 15.2 mA/cm² above the band gap of 1.97 eV, of which a film 500 nm thick on a mirror, with no reflection at its front, absorbs 11.9 by direct transitions. With only the radiative loss of a perfect absorber with that gap, a film's efficiency would be 18.2%.", "Spin–orbit coupling, which is left out, narrows the band gap by an estimated 0.19 eV, and may move the onsets by as much. The absorption at 589 nm could then be much stronger.", "The remaining notes are on the crystal's structure and ground state.", "The ground state's band edges weren't searched for again with spin–orbit coupling, so its gap with that may be too wide."]}, "run_times": {"this_property": ["HSE06 single point with band energies (24 atoms, 8 k-points, bands at 5 k-points, spin-polarised): 77 s on 32 vCPUs (Intel Xeon).", "PBEsol+U single point (24 atoms, 4 k-points, spin-polarised): 19 s on 4 vCPUs (Intel Xeon).", "HSE06 single point (24 atoms, 8 k-points, spin-polarised): 51 s on 32 vCPUs (Intel Xeon).", "r²SCAN+rVV10 single point with independent-particle optics (24 atoms, 72 k-points, 345 bands, k·p interpolation between the k-points, spin-polarised): 12 min on 16 vCPUs (Intel Xeon).", "r²SCAN+rVV10 single point with independent-particle optics (24 atoms, 72 k-points, 1 k-point for the optics, 97 empty bands, spin-polarised): 4.7 min on 16 vCPUs (Intel Xeon).", "Together these used 5.5 vCPU-hours."]}}